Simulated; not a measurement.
{"formula": "SrPd2Cu3", "space_group": "P6/mmm", "property": "orbital make-up of the electronic states", "method": {"name": "r²SCAN, with Löwdin's projections of the states", "program": "our DFT code", "known_error": "In our tests on 61 crystals, our DFT code and VASP agreed within 0.05 eV on a centre and 1 point on a share nine times in ten, but another choice of orbitals often changes a share by 10 to 60% of itself, and typically moves a centre by 0.1 eV, or by 0.3 for an early metal's d and 0.7 for a metal's p."}, "notes": ["Our DFT code projects the states on free atoms' orbitals, made orthogonal by Löwdin's method, and our own script averages over energy, so counts and shares are approximate.", "A shell's centre is the mean energy of the middle 80% of its filled states, over all its element's atoms, and its marks are the means around their 10% and 90% points. Its count includes its share of the bonds, so a formally empty shell has one too.", "Energies are from the Fermi level, and states are counted down to −12 eV. A shell may have gaps between its marks, so its centre is a mean and needn't be a level. Weight in a distant band can pull a mark far out, and the centre too.", "Densities of states are of both spins, and are converged to about 5%, except beside narrow peaks and in dips. Those at the Fermi level are averaged over about 0.1 eV, so beside a steep edge they take in its tail.", "The empty d shell of Sr is projected on for the shares, and not for the counts.", "The d shell of Sr is wide enough to take in part of the neighbours' states, so its weight at the Fermi level can be too high."], "caution": "Some of these results are doubtful; see the notes after them.", "values": {"filled_shells": {"Pd 4d": {"electrons_per_atom": 9.6, "centre_eV": -2.73, "lower_mark_eV": -4.3, "upper_mark_eV": -1.2}, "Cu 3d": {"electrons_per_atom": 9.8, "centre_eV": -2.56, "lower_mark_eV": -3.8, "upper_mark_eV": -1.4}}, "states_at_the_fermi_level_per_eV_per_atom": 0.3, "mean_states_per_eV_per_atom_in_ranges_from_the_fermi_level": {"−1.5 to 0 eV": 0.9, "−0.3 to 0 eV": 0.31, "0 to 0.3 eV": 0.28, "0 to 1.5 eV": 0.3}, "shares_at_the_fermi_level_percent": {"Pd 4d": 18, "Cu 3d": 15, "Sr 4d": 14, "the rest": 53}, "states_at_the_fermi_level_per_eV_per_atom_of_its_element": {"Sr 4d": 0.25, "Pd 4d": 0.16, "Cu 3d": 0.088}}, "structure": {"cell": {"a": 5.256, "c": 4.203}, "sites": [["Sr", "1a", 0, 0, 0], ["Pd", "2c", "1/3", "2/3", 0], ["Cu", "3g", 0.5, 0, 0.5]], "relaxed_in": "r²SCAN", "starting_structure": "a calculated one from the Open Quantum Materials Database"}, "ground_state": {"method": "r²SCAN", "program": "our DFT code", "energy_above_hull_meV_per_atom": 28, "magnetic_order": "none"}, "notes_on_the_results": {"notes": ["Within 1.5 eV of the Fermi level the density of states, per eV and atom and averaged over about 0.1 eV, is highest (3.29) at the lower end of that range. Within 1.5 eV of the Fermi level it is lowest (0.23) at +0.60 eV.", "The rest of the states lies in shells that aren't named, such as most elements' outer s, or in no orbital, as between the atoms. At the Fermi level it is so large that the named shells are a poor description. Most metals' empty p shells aren't projected on, so their neighbours' counts and shares take in part of that weight."]}, "run_times": {"this_property": ["Our DFT code, r²SCAN single point with density of states, 2 runs (6 atoms, 576 k-points, 3,600-point k-mesh for the density of states): 32 to 33 s each on 4 vCPUs (AMD EPYC).", "Of these, the runs added for the analysis of the shells (methods run: r²SCAN) used 2.2 vCPU-minutes.", "Of these, the runs added for the analysis of the Fermi level (methods run: r²SCAN) used 2.1 vCPU-minutes.", "A calculation may also rest on runs that weren't added for it."]}}